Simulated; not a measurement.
{"formula": "PbAl2Te4", "space_group": "P4/nbm", "property": "relaxed structure and formation energy", "method": {"name": "r²SCAN+rVV10", "program": "dft", "known_error": "On compounds with a large volume per atom in our tests, it missed measured formation enthalpies by 0.06 eV per atom and volumes by 1.7% on average. Its competing phases and elements may have used any of our builds. Put on one zero, their energies agreed within 0.13 meV per atom in nine of ten, but about one magnetic run in fifty ended in another state."}, "notes": ["A learned potential took the relaxation's first steps, and DFT finished it. No distortion of lower symmetry was looked for, except any that an order of spins or orbitals brings, so the crystal may be unstable against one.", "The values with spin–orbit coupling rest on a further run, with no atom moved. All the others leave it out. In our tests on four compounds of Pb, formation energies lay 0.12 eV per atom below measured enthalpies on average without the coupling, and 0.03 below with it.", "The hull is built from a list of measured and predicted phases of these elements, in the same method. Most of those were relaxed by a learned potential and then loosely by DFT, which in a few left the potential's cell as it was.", "Without spin–orbit coupling, which lowers free atoms of Tl, Pb, Bi and Po, the cohesive energy is too high.", "A label such as Al1 counts that element's sites, in the structure's order.", "The formation energy is relative to fcc Pb, fcc Al and trigonal Te.", "Without spin–orbit coupling, the gap in r²SCAN+rVV10 of a compound of Pb, Bi or Po can be far wider than the real one, as it is in PbTe and Bi₂Te₃.", "With spin–orbit coupling a gap in r²SCAN+rVV10 is usually too narrow, so it needn't be nearer the real one than the gap without."], "structure": {"origin_choice": 2, "cell": {"a": 8.17, "c": 6.709}, "sites": [["Pb", "2a", 0.25, 0.25, 0], ["Al", "2c", 0.75, 0.25, 0], ["Al", "2d", 0.75, 0.25, 0.5], ["Te", "8m", 0.074, 0.926, 0.248]], "relaxed_in": "r²SCAN+rVV10", "before_relaxation": {"source": "a calculated one, made by putting other elements into a structure from the Materials Project or the Crystallography Open Database and relaxing it with the learned potential PET-OMat", "space_group": "P4/nbm", "origin_choice": 2, "cell": {"a": 8.311, "c": 6.74}, "sites": [["Pb", "2a", 0.25, 0.25, 0], ["Al", "2c", 0.75, 0.25, 0], ["Al", "2d", 0.75, 0.25, 0.5], ["Te", "8m", 0.0749, 0.9251, 0.2472]]}}, "values": {"formation_energy_eV_per_atom": -0.513, "energy_above_hull_meV_per_atom": 15, "cohesive_energy_eV_per_atom": 3.46, "band_gap_eV": 1.23, "gap_is_direct": false, "least_direct_gap_eV": 1.62, "density_g_per_cm3": 5.72, "volume_Å3_per_atom": 31.99, "magnetic_order": "none", "formation_energy_with_spin_orbit_eV_per_atom": -0.472, "band_gap_with_spin_orbit_eV": 0.99, "least_direct_gap_with_spin_orbit_eV": 1.23, "dimensions_of_bonding": 3, "is_polar": false, "nearest_neighbours_Å": {"Al–Te": 2.63, "Pb–Te": 3.44}, "neighbours": {"Pb": "8 Te at 3.44 Å", "Al1": "4 Te at 2.63 Å [AlTe₄ tetrahedron, angles 101 to 114°]", "Al2": "4 Te at 2.64 Å [AlTe₄ tetrahedron, angles 100 to 114°]", "Te": "2 Al at 2.63 and 2.64 Å (79° apart) and 2 Pb at 3.44 Å"}, "shortest_distances_of_other_pairs_Å": {"Al–Al": 3.35}, "lowest_mixture_of_other_formulas": [{"formula": "PbAl6Te10", "space_group": "C2", "share_of_atoms": 0.809, "formation_energy_eV_per_atom": -0.537, "structure_is_by_analogy": true}, {"formula": "PbTe", "space_group": "Fm-3m", "share_of_atoms": 0.191, "formation_energy_eV_per_atom": -0.489, "structure_is_from": "the Materials Project"}], "energy_above_that_mixture_meV_per_atom": 15}, "notes_on_the_results": {"notes": ["Through its 8 Te, Pb shares edges with 4 Pb and 4 Al, and corners with 8 Al. Through its 4 Te, Al1 shares edges with 4 Pb and 2 Al. Through its 4 Te, Al2 shares edges with 2 Al, and corners with 8 Pb.", "Another structure of this formula, one built by analogy with a form of PbAl₂Se₄, in space group Cccm, lies 1 meV per atom above the crystal, which counts as a tie, and has nearly the same volume.", "No moments survive from a start with parallel spins.", "The band gap is indirect, from Γ to a point near k = (0.5, 0.5, 0.23). The least direct gap lies at a point near k = (0.5, 0.5, 0.23). Here k is in the reciprocal axes of the conventional cell."]}, "run_times": {"relaxation_and_ground_state": ["The learned potential PET-MAD, first guess at the structure, which DFT may not use (14 atoms): 11 s on 4 vCPUs (AMD EPYC).", "r²SCAN+rVV10 single point, 2 runs (14 atoms): 8 s (3×3×3 k-mesh) and 20 s (24 k-points, spin-polarised) on 4 vCPUs (Intel Xeon).", "r²SCAN+rVV10 relaxation, 2 runs (14 atoms): 14 s (24 k-points, 6 steps) and 30 s (96 k-points, 3 steps) on 4 vCPUs.", "r²SCAN+rVV10 single point with band energies, 4 runs (14 atoms, 24 k-points): from 5 s (bands at 5 k-points) to 21 s (bands at 35 k-points) on 4 vCPUs, summing to 56 s.", "r²SCAN+rVV10+SOC single point with band energies (14 atoms, 3×3×3 k-mesh, bands at 10 k-points): 3 s on one H100 GPU.", "r²SCAN+rVV10+SOC single point with band energies (14 atoms, 3×3×3 k-mesh, with a search for the band edges over many further k-points): 16 s on 16 vCPUs (Intel Xeon).", "Together these used 14 vCPU-minutes and 3 s of an H100."]}}